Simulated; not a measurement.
{"material": "amorphous SiO₂/largely crystalline HfO₂ with an oxide layer of 75% Ce and 25% Sr", "family": "dipole layers between amorphous silica and largely crystalline hafnia", "design": {"dopant": "Sr", "codopant": "Ce", "share": 75}, "added_cations_1e14_per_cm2": {"Ce": 5.44, "Sr": 1.81}, "method": "Learned potentials made this structure. NEP89 quenched the two films, and PET-MAD relaxed them, and then, with every mass set to 25 u, melted the middle of the stack at 5000 K, held it at 3200 K for 4.5 ps, cooled it to 1400 K in 9 ps and then to 100 K, and relaxed it. r²SCAN at 500 eV (PAW, Γ point, dipole correction) then relaxed it for up to 12 steps, towards 0.12 eV/Å. Atoms tagged 0 stayed where the potentials put them, and those tagged 2 moved as one body. The undoped stacks' and crystalline oxides' values were calculated beforehand in the DFT code, with the same PAW files. A threshold shift is the vacuum step of a blank, which is the same stack with a layer of HfO₂, less this stack's.", "check_against_measurements": "This method missed its check: for six elements, differences between mean shifts were 0.32 V off, where 0.25 was allowed and predicting no change gives 0.44. That supports a large change's direction, and not its size. The other quantities are unchecked. No measured shift was compared for Ce. Measured with Sr alone, in other stacks: the most negative of five caps of unknown dose (Kirsch et al., Applied Physics Letters, 2008), whose shifts were 0.25 to 0.6 V in size (Sivasubramani et al., VLSI Symposium 2007).", "limits": "There is no silicon channel, gate metal or fixed charge, and the layer was put at the interface by hand. The potentials have no explicit long-range electrostatics. PET-MAD's energies favour large dipoles more than r²SCAN's do, so it probably exaggerates differences between layers. The slab's free faces can set its gap. The melt's height is fixed by an assumed volume for each oxide, which the added thickness mostly repeats.", "note": "This is one small glass. Its step scatters from glass to glass by 0.6 to 1.2 V, depending on the layer, so only the mean of many is a prediction. A state's shares are as the DFT code divides it among the atoms, and another division would give other shares.", "zero_of_the_shifts": "The blank only adds HfO₂ to HfO₂, which should shift nothing, yet its vacuum step lies 0.26 ± 0.05 V from that of the stack with no layer, for an unknown cause. So the zero of these shifts is unsure by about that much, and those from the blank were mostly more negative than the measured ones.", "threshold_shift_of_all_cells_V": {"mean": -0.599, "standard_error": 0.063, "cells": 122, "mean_from_the_stack_with_no_layer": -0.347}, "r2SCAN": {"vacuum_step_hafnia_less_silica_eV": -1.178, "slab_gap_eV": 1.451, "highest_filled_state_shares": {"Si": 0.0, "O": 0.95, "Hf": 0.05, "Ce": 0.0, "Sr": 0.0}, "lowest_empty_state_shares": {"Si": 0.0, "O": 0.04, "Hf": 0.0, "Ce": 0.96, "Sr": 0.0}, "threshold_shift_V": -1.224, "largest_force_left_eV_per_angstrom": 0.108, "dopants": {"Ce": {"effective_coordination_number": 5.06, "oxygen_bond_angstrom": 2.249, "share_of_its_oxygens_on_Si": 0.54, "share_of_its_oxygens_on_Hf": 0.43}, "Sr": {"effective_coordination_number": 4.81, "oxygen_bond_angstrom": 2.471, "share_of_its_oxygens_on_Si": 0.5, "share_of_its_oxygens_on_Hf": 0.5}}, "Si_O_Si_bridges": 40, "oxygens_on_one_Si": 16, "O_O_bonds": 0}, "structure_from_the_learned_potentials": {"cell_angstrom": [10.5, 10.5, 29.0], "elements": "Si O O O O O Si Si Si O O Si O O O O Si O Si O O Si Si O O O Si O O Si O O Si Si O Si O Si O O Si Si Si O O O O O Si O O O O O O O O O Si O O O Si O Si O Si O O O Si O Hf Hf Hf O O O O O O O O O O O O Hf Hf Hf O O Hf Hf Hf O Hf Hf O Hf Hf O O O O O Hf O O O Hf Hf O Hf O O O Hf O Hf O O O O O O O O Hf O O O O O O Hf Hf Hf O Hf O O O O O O Ce Ce O O Ce Sr Ce O O Sr O Ce O Ce O O O O O O", "tags": "1110001011101001010110000001010001111000110010010101001010110110100101012222112221122111111211222121212111221111211122122111122222122121222111221111111111111111111111", "positions_angstrom": [[7.386, 10.332, 13.633], [9.051, 5.177, 9.631], [5.111, 9.92, 10.045], [1.648, 9.165, 5.429], [3.771, 7.743, 5.051], [7.476, 1.032, 5.692], [3.935, 4.918, 12.765], [8.667, 5.42, 8.105], [9.326, 6.001, 10.977], [0.944, 8.989, 11.718], [6.681, 3.851, 10.63], [5.131, 8.196, 5.838], [2.379, 0.704, 11.406], [7.151, 5.95, 7.985], [3.136, 3.356, 6.994], [8.964, 7.569, 10.835], [9.757, 3.975, 6.083], [7.341, 9.117, 14.759], [4.71, 3.02, 6.966], [4.618, 2.354, 11.091], [1.706, 4.236, 9.297], [0.182, 9.459, 6.045], [2.316, 7.725, 5.747], [6.136, 0.165, 7.714], [9.752, 8.157, 5.708], [8.655, 4.036, 7.271], [6.038, 0.501, 6.154], [4.051, 8.52, 12.144], [9.465, 2.635, 5.278], [1.439, 4.495, 10.925], [4.958, 1.707, 6.028], [1.26, 6.576, 5.328], [10.224, 6.617, 5.893], [4.796, 8.486, 10.727], [10.353, 5.836, 17.163], [5.762, 2.647, 10.011], [8.252, 5.428, 12.077], [5.891, 5.716, 6.996], [1.317, 1.88, 8.296], [0.708, 3.971, 6.8], [6.439, 10.492, 9.267], [6.907, 4.46, 12.127], [0.189, 0.71, 8.455], [9.818, 6.382, 7.464], [7.994, 9.52, 12.311], [0.458, 9.828, 7.621], [9.933, 0.17, 5.329], [6.809, 1.413, 9.905], [9.016, 1.282, 6.045], [0.743, 3.339, 11.785], [6.062, 6.858, 5.822], [0.07, 0.344, 10.006], [9.345, 1.273, 7.666], [4.539, 5.926, 7.888], [3.819, 7.626, 9.743], [2.402, 7.455, 7.357], [0.005, 0.778, 12.593], [9.585, 5.311, 5.155], [0.877, 0.095, 11.408], [5.514, 5.33, 12.396], [4.741, 8.423, 7.409], [6.3, 7.868, 11.097], [2.257, 0.312, 15.265], [5.104, 2.772, 8.511], [7.773, 8.64, 10.977], [5.697, 9.625, 5.332], [1.774, 3.389, 7.865], [0.434, 5.84, 11.257], [5.662, 4.224, 6.396], [6.223, 1.1, 16.275], [3.788, 7.325, 8.164], [7.67, 9.488, 9.602], [4.36, 4.492, 23.509], [7.86, 9.744, 23.527], [6.109, 1.827, 22.412], [7.86, 0.712, 22.135], [2.48, 7.092, 20.274], [2.623, 9.683, 20.067], [6.111, 8.45, 23.896], [4.361, 3.239, 21.924], [7.863, 8.494, 21.942], [2.469, 5.772, 16.97], [4.484, 9.654, 18.38], [6.107, 5.639, 23.942], [6.106, 0.393, 23.948], [8.876, 9.963, 16.983], [6.072, 1.941, 20.257], [2.993, 7.792, 16.643], [2.954, 0.472, 18.505], [7.917, 8.29, 19.734], [1.309, 7.998, 18.121], [4.36, 0.711, 22.127], [5.917, 5.772, 17.648], [1.399, 5.949, 18.733], [4.359, 9.746, 23.524], [0.859, 0.713, 22.128], [0.859, 4.493, 23.515], [9.486, 4.163, 17.534], [4.362, 8.491, 21.941], [10.018, 1.05, 17.081], [7.858, 4.491, 23.513], [5.547, 4.659, 19.156], [2.609, 0.396, 23.945], [4.306, 7.023, 18.194], [7.597, 4.659, 17.054], [2.517, 4.358, 19.504], [2.611, 7.082, 22.421], [9.606, 3.2, 23.888], [9.698, 1.982, 20.361], [3.206, 1.616, 15.102], [4.174, 8.229, 19.811], [0.656, 9.047, 19.835], [9.612, 8.452, 23.898], [7.908, 1.145, 19.741], [9.302, 2.872, 15.824], [3.869, 2.221, 18.039], [7.86, 5.967, 22.129], [9.609, 1.83, 22.416], [8.432, 2.074, 18.077], [9.611, 7.083, 22.423], [2.611, 5.64, 23.942], [0.686, 0.776, 15.403], [1.574, 7.763, 15.115], [9.281, 9.906, 19.961], [2.634, 1.865, 20.261], [2.611, 3.2, 23.88], [0.855, 3.24, 21.93], [9.611, 0.395, 23.949], [2.61, 1.829, 22.411], [7.859, 3.24, 21.927], [9.761, 7.41, 20.13], [9.609, 5.64, 23.942], [0.861, 5.964, 22.128], [7.32, 7.484, 17.855], [0.86, 8.49, 21.94], [0.912, 2.96, 19.79], [0.86, 9.747, 23.523], [6.11, 7.082, 22.421], [6.108, 3.198, 23.881], [4.349, 3.219, 19.714], [6.086, 7.514, 20.325], [2.645, 9.978, 16.612], [4.361, 5.965, 22.124], [2.61, 8.452, 23.895], [2.899, 5.004, 11.502], [2.595, 9.975, 13.92], [6.442, 9.554, 16.882], [10.279, 2.489, 13.695], [8.213, 1.122, 14.13], [0.623, 2.794, 17.764], [3.032, 3.861, 15.736], [5.698, 7.526, 13.725], [3.953, 1.183, 12.741], [1.248, 3.696, 14.731], [4.807, 8.117, 15.86], [9.776, 7.912, 16.177], [5.11, 4.607, 16.168], [2.082, 7.874, 13.064], [10.373, 4.658, 19.396], [7.022, 2.825, 15.56], [7.177, 3.568, 13.44], [3.925, 3.507, 13.535], [6.982, 9.976, 19.059], [0.86, 0.286, 18.49], [3.492, 6.115, 13.782], [5.833, 0.222, 13.256]]}, "structure_after_r2SCAN": {"cell_angstrom": [10.5, 10.5, 29.0], "elements": "Si O O O O O Si Si Si O O Si O O O O Si O Si O O Si Si O O O Si O O Si O O Si Si O Si O Si O O Si Si Si O O O O O Si O O O O O O O O O Si O O O Si O Si O Si O O O Si O Hf Hf Hf O O O O O O O O O O O O Hf Hf Hf O O Hf Hf Hf O Hf Hf O Hf Hf O O O O O Hf O O O Hf Hf O Hf O O O Hf O Hf O O O O O O O O Hf O O O O O O Hf Hf Hf O Hf O O O O O O Ce Ce O O Ce Sr Ce O O Sr O Ce O Ce O O O O O O", "tags": "1110001011101001010110000001010001111000110010010101001010110110100101012222112221122111111211222121212111221111211122122111122222122121222111221111111111111111111111", "positions_angstrom": [[7.26, 10.214, 13.506], [9.066, 5.136, 9.621], [5.098, 9.883, 10.031], [1.648, 9.165, 5.429], [3.771, 7.743, 5.051], [7.476, 1.032, 5.692], [3.873, 4.761, 12.729], [8.667, 5.42, 8.105], [9.297, 5.967, 10.964], [0.876, 8.872, 11.492], [6.711, 3.828, 10.524], [5.131, 8.196, 5.838], [2.336, 0.573, 11.195], [7.151, 5.95, 7.985], [3.136, 3.356, 6.994], [8.938, 7.526, 10.801], [9.757, 3.975, 6.083], [7.164, 8.936, 14.543], [4.71, 3.02, 6.966], [4.627, 2.354, 11.09], [1.67, 4.267, 9.258], [0.182, 9.459, 6.045], [2.316, 7.725, 5.747], [6.136, 0.165, 7.714], [9.752, 8.157, 5.708], [8.655, 4.036, 7.271], [6.038, 0.501, 6.154], [4.042, 8.481, 12.125], [9.465, 2.635, 5.278], [1.363, 4.432, 10.873], [4.958, 1.707, 6.028], [1.26, 6.576, 5.328], [10.224, 6.617, 5.893], [4.781, 8.451, 10.711], [10.083, 5.641, 16.902], [5.76, 2.609, 9.992], [8.199, 5.411, 12.054], [5.891, 5.716, 6.996], [1.317, 1.88, 8.296], [0.708, 3.971, 6.8], [6.429, 10.456, 9.252], [6.9, 4.367, 12.042], [0.189, 0.71, 8.455], [9.818, 6.382, 7.464], [7.924, 9.542, 12.149], [0.458, 9.828, 7.621], [9.933, 0.17, 5.329], [6.796, 1.36, 9.925], [9.016, 1.282, 6.045], [0.581, 3.272, 11.633], [6.062, 6.858, 5.822], [-0.049, 0.348, 9.981], [9.345, 1.273, 7.666], [4.539, 5.926, 7.888], [3.784, 7.598, 9.747], [2.402, 7.455, 7.357], [0.036, 0.665, 12.541], [9.585, 5.311, 5.155], [0.828, -0.005, 11.308], [5.463, 5.142, 12.354], [4.741, 8.423, 7.409], [6.273, 7.786, 11.032], [1.966, 0.119, 15.007], [5.104, 2.772, 8.511], [7.731, 8.579, 10.882], [5.697, 9.625, 5.332], [1.774, 3.389, 7.865], [0.409, 5.812, 11.275], [5.662, 4.224, 6.396], [5.915, 0.917, 16.015], [3.788, 7.325, 8.164], [7.634, 9.401, 9.496], [4.052, 4.222, 23.196], [7.552, 9.474, 23.214], [5.802, 1.558, 22.099], [7.552, 0.442, 21.822], [2.193, 6.85, 19.966], [2.319, 9.445, 19.779], [5.804, 8.18, 23.583], [4.053, 2.969, 21.611], [7.556, 8.224, 21.629], [2.193, 5.563, 16.7], [4.189, 9.436, 18.1], [5.8, 5.369, 23.629], [5.799, 0.123, 23.635], [8.61, 9.722, 16.782], [5.748, 1.684, 19.94], [2.739, 7.601, 16.372], [2.648, 0.237, 18.226], [7.636, 8.066, 19.45], [1.056, 7.794, 17.814], [4.052, 0.442, 21.814], [5.661, 5.579, 17.488], [1.129, 5.739, 18.481], [4.051, 9.476, 23.211], [0.552, 0.443, 21.815], [0.552, 4.223, 23.202], [9.212, 3.999, 17.314], [4.054, 8.221, 21.628], [9.711, 0.839, 16.817], [7.55, 4.222, 23.2], [5.253, 4.412, 18.944], [2.302, 0.126, 23.632], [4.028, 6.81, 17.897], [7.32, 4.464, 16.87], [2.241, 4.113, 19.167], [2.304, 6.812, 22.108], [9.298, 2.93, 23.575], [9.39, 1.753, 20.03], [2.929, 1.413, 14.863], [3.884, 8.005, 19.523], [0.354, 8.833, 19.55], [9.305, 8.182, 23.585], [7.597, 0.922, 19.444], [9.04, 2.797, 15.593], [3.542, 2.012, 17.715], [7.552, 5.697, 21.816], [9.301, 1.56, 22.103], [8.063, 1.83, 17.74], [9.303, 6.813, 22.11], [2.304, 5.37, 23.629], [0.415, 0.597, 15.194], [1.365, 7.563, 14.815], [8.981, 9.681, 19.689], [2.338, 1.615, 19.949], [2.303, 2.93, 23.567], [0.547, 2.97, 21.617], [9.303, 0.125, 23.636], [2.302, 1.559, 22.098], [7.551, 2.97, 21.614], [9.488, 7.177, 19.775], [9.302, 5.37, 23.629], [0.554, 5.695, 21.815], [7.036, 7.296, 17.554], [0.552, 8.22, 21.628], [0.619, 2.734, 19.513], [0.552, 9.477, 23.21], [5.803, 6.812, 22.108], [5.801, 2.928, 23.568], [4.053, 2.964, 19.437], [5.792, 7.241, 19.993], [2.353, 9.759, 16.335], [4.053, 5.695, 21.811], [2.302, 8.182, 23.582], [2.835, 4.85, 11.47], [2.337, 9.798, 13.671], [6.167, 9.35, 16.648], [10.028, 2.418, 13.509], [8.116, 0.936, 14.113], [0.297, 2.576, 17.502], [2.793, 3.612, 15.69], [5.607, 7.302, 13.623], [3.823, 1.071, 12.626], [1.047, 3.526, 14.556], [4.556, 8.028, 15.611], [9.606, 7.729, 15.928], [4.864, 4.455, 16.006], [1.994, 7.697, 12.808], [10.113, 4.452, 19.157], [6.776, 2.648, 15.408], [7.242, 3.386, 13.264], [3.837, 3.368, 13.526], [6.666, 9.741, 18.81], [0.557, 0.064, 18.2], [3.433, 6.021, 13.662], [5.751, 0.218, 13.131]]}, "run_times": ["melt and quench of 2 cells with the learned potential PET-MAD, 64 runs (166 atoms): 2,033 to 5,588 s each on 4 vCPUs (AMD EPYC, Intel Xeon).", "r²SCAN relaxation, 128 runs (166 atoms): 487 to 14,001 s each on 16 vCPUs (AMD EPYC, Intel Xeon).", "HSE06 single point, 4 runs (166 atoms): 531 to 1,068 s each on 16 vCPUs (AMD EPYC, Intel Xeon)."]}